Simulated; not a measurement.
{"formula": "Al4B6O15", "space_group": "R3", "property": "infrared spectrum", "method": {"name": "r²SCAN, from the harmonic vibrations at Γ and the Born charges", "program": "dft", "known_error": "In our tests of r²SCAN on 200 measured infrared and Raman lines of 41 crystals, half of the frequencies were within 1.6% and nine in ten within 7%, soft ones worst, but no intensity was compared with a measurement."}, "notes": ["By symmetry, the optical modes are 24A + 24E, seen in both Raman and infrared spectra.", "Only a few kinds of bond are examined in naming a mode's motion, so it may also stretch others.", "The lines are at their harmonic, transverse frequencies. Stability away from Γ wasn't calculated. Intensities are areas, averaged over directions and for a mole of the formula as it's written. A relative one has the largest as 100. Brackets give the direction of the field that is absorbed. Only the main shares of the kinetic energy are given.", "The remaining notes are on the crystal's structure and ground state.", "The gap in r²SCAN is typically 20 to 30% too narrow, by our tests."], "values": {"infrared_active_lines": 48, "strongest_line_cm-1": 1235, "its_intensity_km_per_mol": 3492, "total_intensity_km_per_mol": 22579, "highest_polar_longitudinal_frequency_cm-1": 1499, "lines": [{"frequency_cm-1": 172, "symmetry": "E (⊥ c)", "relative_intensity": 0, "raman_active": true, "kinetic_energy": "O 80%"}, {"frequency_cm-1": 180, "symmetry": "A (∥ c)", "relative_intensity": 0, "raman_active": true, "kinetic_energy": "O 75%, B 24%", "motion": "shifts B₂O₅ groups"}, {"frequency_cm-1": 233, "symmetry": "E (⊥ c)", "relative_intensity": 1, "raman_active": true, "kinetic_energy": "O 80%"}, {"frequency_cm-1": 236, "symmetry": "A (∥ c)", "relative_intensity": 0, "raman_active": true, "kinetic_energy": "O 88%"}, {"frequency_cm-1": 269, "symmetry": "A (∥ c)", "relative_intensity": 0, "raman_active": true, "kinetic_energy": "O 65%, Al 32%"}, {"frequency_cm-1": 280, "symmetry": "E (⊥ c)", "relative_intensity": 0, "raman_active": true, "kinetic_energy": "O 51%, Al 42%"}, {"frequency_cm-1": 292, "symmetry": "E (⊥ c)", "relative_intensity": 0, "raman_active": true, "kinetic_energy": "O 77%, Al 16%"}, {"frequency_cm-1": 319, "symmetry": "A (∥ c)", "relative_intensity": 0, "raman_active": true, "kinetic_energy": "Al 50%, O 42%"}, {"frequency_cm-1": 323, "symmetry": "A (∥ c)", "relative_intensity": 0, "raman_active": true, "kinetic_energy": "O 80%, Al 19%"}, {"frequency_cm-1": 332, "symmetry": "E (⊥ c)", "relative_intensity": 3, "raman_active": true, "kinetic_energy": "O 72%, Al 21%"}, {"frequency_cm-1": 346, "symmetry": "A (∥ c)", "relative_intensity": 0, "raman_active": true, "kinetic_energy": "Al 51%, O 44%"}, {"frequency_cm-1": 355, "symmetry": "A (∥ c)", "relative_intensity": 4, "raman_active": true, "kinetic_energy": "O 69%, Al 17%"}, {"frequency_cm-1": 356, "symmetry": "E (⊥ c)", "relative_intensity": 1, "raman_active": true, "kinetic_energy": "O 77%, B 18%"}, {"frequency_cm-1": 395, "symmetry": "E (⊥ c)", "relative_intensity": 12, "raman_active": true, "kinetic_energy": "O 67%, Al 29%"}, {"frequency_cm-1": 402, "symmetry": "A (∥ c)", "relative_intensity": 0, "raman_active": true, "kinetic_energy": "O 61%, B 25%"}, {"frequency_cm-1": 427, "symmetry": "E (⊥ c)", "relative_intensity": 3, "raman_active": true, "kinetic_energy": "O 60%, Al 31%"}, {"frequency_cm-1": 435, "symmetry": "A (∥ c)", "relative_intensity": 0, "raman_active": true, "kinetic_energy": "Al 48%, O 43%"}, {"frequency_cm-1": 440, "symmetry": "E (⊥ c)", "relative_intensity": 4, "raman_active": true, "kinetic_energy": "O 71%, Al 20%"}, {"frequency_cm-1": 466, "symmetry": "E (⊥ c)", "relative_intensity": 40, "raman_active": true, "kinetic_energy": "O 52%, Al 39%"}, {"frequency_cm-1": 472, "symmetry": "A (∥ c)", "relative_intensity": 20, "raman_active": true, "kinetic_energy": "O 55%, Al 34%", "motion": "stretches Al–O"}, {"frequency_cm-1": 499, "symmetry": "A (∥ c)", "relative_intensity": 0, "raman_active": true, "kinetic_energy": "O 72%, Al 22%", "motion": "stretches Al–O"}, {"frequency_cm-1": 525, "symmetry": "E (⊥ c)", "relative_intensity": 9, "raman_active": true, "kinetic_energy": "O 46%, Al 46%", "motion": "stretches Al–O"}, {"frequency_cm-1": 542, "symmetry": "A (∥ c)", "relative_intensity": 32, "raman_active": true, "kinetic_energy": "O 66%, Al 27%", "motion": "stretches Al–O"}, {"frequency_cm-1": 551, "symmetry": "E (⊥ c)", "relative_intensity": 4, "raman_active": true, "kinetic_energy": "O 48%, Al 40%", "motion": "stretches Al–O"}, {"frequency_cm-1": 560, "symmetry": "A (∥ c)", "relative_intensity": 6, "raman_active": true, "kinetic_energy": "O 73%, Al 16%", "motion": "bends B₂O₅ groups"}, {"frequency_cm-1": 594, "symmetry": "E (⊥ c)", "relative_intensity": 14, "raman_active": true, "kinetic_energy": "O 54%, Al 39%", "motion": "stretches Al–O"}, {"frequency_cm-1": 617, "symmetry": "E (⊥ c)", "relative_intensity": 6, "raman_active": true, "kinetic_energy": "O 74%, B 17%", "motion": "bends B₂O₅ groups"}, {"frequency_cm-1": 618, "symmetry": "A (∥ c)", "relative_intensity": 0, "raman_active": true, "kinetic_energy": "O 76%", "motion": "bends B₂O₅ groups"}, {"frequency_cm-1": 663, "symmetry": "A (∥ c)", "relative_intensity": 0, "raman_active": true, "kinetic_energy": "B 65%, O 33%", "motion": "bends B₂O₅ groups"}, {"frequency_cm-1": 671, "symmetry": "E (⊥ c)", "relative_intensity": 22, "raman_active": true, "kinetic_energy": "B 61%, O 36%", "motion": "bends B₂O₅ groups"}, {"frequency_cm-1": 693, "symmetry": "E (⊥ c)", "relative_intensity": 22, "raman_active": true, "kinetic_energy": "O 63%, B 29%", "motion": "bends B₂O₅ groups"}, {"frequency_cm-1": 715, "symmetry": "A (∥ c)", "relative_intensity": 20, "raman_active": true, "kinetic_energy": "O 67%, B 20%", "motion": "bends B₂O₅ groups"}, {"frequency_cm-1": 718, "symmetry": "E (⊥ c)", "relative_intensity": 18, "raman_active": true, "kinetic_energy": "B 49%, O 48%", "motion": "bends B₂O₅ groups"}, {"frequency_cm-1": 749, "symmetry": "A (∥ c)", "relative_intensity": 2, "raman_active": true, "kinetic_energy": "O 70%, B 26%", "motion": "bends B₂O₅ groups"}, {"frequency_cm-1": 757, "symmetry": "E (⊥ c)", "relative_intensity": 16, "raman_active": true, "kinetic_energy": "O 85%", "motion": "bends B₂O₅ groups"}, {"frequency_cm-1": 761, "symmetry": "A (∥ c)", "relative_intensity": 2, "raman_active": true, "kinetic_energy": "O 62%, B 36%", "motion": "bends B₂O₅ groups"}, {"frequency_cm-1": 909, "symmetry": "A (∥ c)", "relative_intensity": 1, "raman_active": true, "kinetic_energy": "O 87%", "motion": "stretches B–O symmetrically"}, {"frequency_cm-1": 915, "symmetry": "E (⊥ c)", "relative_intensity": 0, "raman_active": true, "kinetic_energy": "O 87%", "motion": "stretches B–O symmetrically"}, {"frequency_cm-1": 1010, "symmetry": "A (∥ c)", "relative_intensity": 23, "raman_active": true, "kinetic_energy": "O 92%", "motion": "stretches B–O symmetrically"}, {"frequency_cm-1": 1044, "symmetry": "E (⊥ c)", "relative_intensity": 0, "raman_active": true, "kinetic_energy": "O 95%", "motion": "stretches B–O"}, {"frequency_cm-1": 1232, "symmetry": "E (⊥ c)", "relative_intensity": 21, "raman_active": true, "kinetic_energy": "B 61%, O 38%", "motion": "stretches B–O"}, {"frequency_cm-1": 1235, "symmetry": "A (∥ c)", "relative_intensity": 100, "raman_active": true, "kinetic_energy": "B 62%, O 37%", "motion": "stretches B–O antisymmetrically"}, {"frequency_cm-1": 1266, "symmetry": "A (∥ c)", "relative_intensity": 40, "raman_active": true, "kinetic_energy": "B 72%, O 27%", "motion": "stretches B–O antisymmetrically"}, {"frequency_cm-1": 1290, "symmetry": "E (⊥ c)", "relative_intensity": 79, "raman_active": true, "kinetic_energy": "B 74%, O 25%", "motion": "stretches B–O antisymmetrically"}, {"frequency_cm-1": 1335, "symmetry": "E (⊥ c)", "relative_intensity": 30, "raman_active": true, "kinetic_energy": "B 75%, O 25%", "motion": "stretches B–O symmetrically"}, {"frequency_cm-1": 1378, "symmetry": "E (⊥ c)", "relative_intensity": 58, "raman_active": true, "kinetic_energy": "B 69%, O 30%", "motion": "stretches B–O antisymmetrically"}, {"frequency_cm-1": 1382, "symmetry": "A (∥ c)", "relative_intensity": 7, "raman_active": true, "kinetic_energy": "B 73%, O 27%", "motion": "stretches B–O"}, {"frequency_cm-1": 1420, "symmetry": "A (∥ c)", "relative_intensity": 21, "raman_active": true, "kinetic_energy": "B 69%, O 30%", "motion": "stretches B–O antisymmetrically"}]}, "structure": {"cell": {"a": 11.44, "c": 6.48}, "sites": [["Al", "3a", 0, 0, 0], ["Al", "9b", 0.0243, 0.7675, 0.0578], ["B", "9b", 0.185, 0.0422, 0.3136], ["B", "9b", 0.1968, 0.1356, 0.6579], ["O", "9b", 0.0578, 0.155, 0.1805], ["O", "9b", 0.0702, 0.6844, 0.2594], ["O", "9b", 0.1549, 0.1176, 0.8594], ["O", "9b", 0.1622, 0.0274, 0.5254], ["O", "9b", 0.1748, 0.7979, 0.8999]], "relaxed_in": "r²SCAN", "starting_structure": "a calculated one from the Materials Project"}, "ground_state": {"method": "r²SCAN", "program": "dft", "energy_above_hull_meV_per_atom": 0, "magnetic_order": "none"}, "notes_on_the_results": {"notes": ["The Born charges, as means over directions and each element's atoms, are 3.02 for Al, 2.24 for B and −1.70 for O. A line's dipole needn't follow from the mean Born charges, since their principal values run from 1.06 to 3.07 for B and from −2.71 to −0.69 for O."]}, "run_times": {"this_property": ["r²SCAN DFPT Γ-point phonons, permittivity and Born charges with their ground state (25 atoms, 54 k-points, further k-points of its own for the field's response): 46 s on 16 vCPUs (AMD EPYC)."]}}